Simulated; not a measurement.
{"formula": "MgSe", "space_group": "P6_3mc", "property": "infrared spectrum", "method": {"name": "r²SCAN+rVV10, from the harmonic vibrations at Γ and the Born charges, with the response to a field in r²SCAN", "program": "dft", "known_error": "In our tests of r²SCAN on 200 measured infrared and Raman lines of 41 crystals, half of the frequencies were within 1.6% and nine in ten within 7%, soft ones worst, but no intensity was compared with a measurement."}, "notes": ["By symmetry, the optical modes are 2E2, seen in Raman spectra alone; A1 + E1, seen in both Raman and infrared spectra; and 2B1, seen in neither.", "The lines are at their harmonic, transverse frequencies. Stability away from Γ wasn't calculated. Intensities are areas, averaged over directions and for a mole of the formula as it's written. A relative one has the largest as 100, and is null where symmetry forbids the line. Brackets give the direction of the field that is absorbed. Only the main shares of the kinetic energy are given. A line with no motion named may still stretch bonds.", "The remaining notes are on the crystal's structure and ground state.", "A real form can lie above another if it is made at high pressure or temperature. DFT can also misrank two forms, as r²SCAN puts rutile above anatase, and hcp Co above bcc.", "The gap in r²SCAN+rVV10 is typically 20 to 30% too narrow, by our tests."], "values": {"infrared_active_lines": 2, "strongest_line_cm-1": 279, "its_intensity_km_per_mol": 368, "total_intensity_km_per_mol": 567, "highest_polar_longitudinal_frequency_cm-1": 347, "lines": [{"frequency_cm-1": 58, "symmetry": "E2", "relative_intensity": null, "raman_active": true, "kinetic_energy": "Se 77%, Mg 23%"}, {"frequency_cm-1": 169, "symmetry": "B1", "relative_intensity": null, "raman_active": false, "kinetic_energy": "Se 97%"}, {"frequency_cm-1": 268, "symmetry": "A1 (∥ c)", "relative_intensity": 54, "raman_active": true, "kinetic_energy": "Mg 76%, Se 24%", "motion": "stretches Mg–Se"}, {"frequency_cm-1": 274, "symmetry": "E2", "relative_intensity": null, "raman_active": true, "kinetic_energy": "Mg 77%, Se 23%", "motion": "stretches Mg–Se"}, {"frequency_cm-1": 279, "symmetry": "E1 (⊥ c)", "relative_intensity": 100, "raman_active": true, "kinetic_energy": "Mg 76%, Se 24%", "motion": "stretches Mg–Se"}, {"frequency_cm-1": 300, "symmetry": "B1", "relative_intensity": null, "raman_active": false, "kinetic_energy": "Mg 97%", "motion": "stretches Mg–Se"}]}, "structure": {"cell": {"a": 4.208, "c": 6.791}, "sites": [["Mg", "2b", "1/3", "2/3", 0], ["Se", "2b", "1/3", "2/3", 0.3787]], "relaxed_in": "r²SCAN+rVV10", "starting_structure": "a calculated one from the Materials Project"}, "ground_state": {"method": "r²SCAN+rVV10", "program": "dft", "energy_above_hull_meV_per_atom": 19, "magnetic_order": "none"}, "notes_on_the_results": {"notes": ["The Born charges, as means over directions and each element's atoms, are 1.90 for Mg and −1.90 for Se.", "The remaining notes are on the crystal's structure and ground state.", "The crystal lies 19 meV per atom above another structure of this formula, a measured one (COD 9008673) in space group Fm-3m."]}, "run_times": {"this_property": ["r²SCAN+rVV10 finite-difference Γ-point phonons with their ground state (4 atoms, 144 k-points): 52 s on 4 vCPUs (AMD EPYC).", "r²SCAN DFPT permittivity and Born charges with their ground state (4 atoms, 144 k-points, 144-point k-mesh for the field's response in a reduced basis): 90 s on 4 vCPUs (Intel Xeon).", "Together these used 9.5 vCPU-minutes."]}}